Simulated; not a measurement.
{"formula": "K2CaCeF8", "space_group": "I-4m2", "property": "band gap", "method": {"name": "HSE06, without phonons or spin–orbit coupling, but for the values that name the coupling", "program": "dft", "known_error": "In our three tests on gaps that end in an empty f level, HSE06 without spin–orbit coupling lay 0 to 1.1 eV above the measured optical gap."}, "notes": ["The change that spin–orbit coupling makes to the gap is from HSE06 made self-consistent with it.", "Coordinates of k are in the reciprocal axes of the conventional cell."], "values": {"band_gap_eV": 4.66, "gap_type": "indirect", "valence_top_at": "Γ", "conduction_bottom_at": "zone-boundary point k = (0, 0, 1)", "least_direct_gap_eV": 4.69, "least_direct_gap_at": "Γ", "band_gap_with_spin_orbit_eV": 4.52, "gap_type_with_spin_orbit": "indirect, but nearly direct", "conduction_bottom_with_spin_orbit_at": "zone-boundary point k = (0.5, 0, 0.5)", "least_direct_gap_with_spin_orbit_eV": 4.54}, "structure": {"cell": {"a": 5.831, "c": 10.962}, "sites": [["K", "2a", 0, 0, 0], ["K", "2c", 0, 0.5, 0.25], ["Ca", "2b", 0, 0, 0.5], ["Ce", "2d", 0, 0.5, 0.75], ["F", "16j", 0.2115, 0.2611, 0.6288]], "relaxed_in": "r²SCAN", "starting_structure": "a calculated one from the Alexandria database"}, "ground_state": {"method": "r²SCAN", "program": "dft", "energy_above_hull_meV_per_atom": 28, "band_gap_eV": 2.94, "magnetic_order": "none"}, "run_times": {"this_property": ["HSE06 single point with band energies (12 atoms, 75 k-points, bands at 5 k-points): 40 s on 16 vCPUs (AMD EPYC).", "r²SCAN+SOC single point with band energies (12 atoms, 32 k-points, with a search for the band edges over many further k-points): 15 s on 16 vCPUs (Intel Xeon).", "HSE06+SOC single point with band energies (12 atoms, 75 k-points, bands at 2 k-points): 6.7 min on 16 vCPUs (Intel Xeon).", "Together these used 2.0 vCPU-hours."]}}